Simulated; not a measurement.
{"formula": "Rb2TiBr6", "space_group": "Fm-3m", "property": "Seebeck coefficient against doping and temperature", "of": {"carriers": "holes"}, "method": {"name": "Boltzmann equation at a constant relaxation time, on HSE06's bands with spin–orbit coupling, as our own script fitted them to its levels and r²SCAN's", "program": "The DFT code and BoltzTraP2 26.3.1", "known_error": "In our only tests with gaps over 1 eV in r²SCAN, on three oxides and TiCoSb, whose gaps reach 2.2 eV, it fell short of all 14 measured coefficients, typically by a third."}, "notes": ["BoltzTraP2 interpolated the bands from 47 k-points that symmetry leaves distinct, and misses further points near the edges by about 1 meV.", "Each mass is that of one parabolic band with as many holes and the same conductivity or Seebeck coefficient.", "While one sign of carrier conducts, the coefficient depends on how the relaxation time changes with energy, and not on its length. The second set of values has scattering in proportion to the density of states, which in doped crystals missed measurements by more, nearly always falling short, and sometimes had the wrong sign.", "Doping only moves the Fermi level in the static crystal's bands, which is crude at 10²¹ per cm³. Phonon drag and polarons are left out, and whether the crystal can be so doped or so heated isn't calculated.", "The remaining notes are on the crystal's structure and ground state.", "The gap of a halide in r²SCAN+rVV10 is typically 25 to 35% too narrow, by our tests."], "caution": "Some of these results are doubtful; see the notes after them.", "values": {"net_doping_per_cm3": [1e+18, 1e+19, 1e+20, 1e+21], "seebeck_coefficient_microvolt_per_K": {"300 K": [614, 417, 234, 103], "600 K": [736, 538, 344, 167], "900 K": [791, 592, 395, 205]}, "seebeck_coefficient_with_scattering_by_density_of_states_microvolt_per_K": {"300 K": [524, 328, 147, 52], "600 K": [644, 446, 254, 102], "900 K": [713, 515, 319, 142]}, "conductivity_over_relaxation_time_1e18_per_ohm_m_s": {"300 K": [0.021, 0.21, 2.1, 18], "600 K": [0.018, 0.18, 1.8, 17], "900 K": [0.016, 0.16, 1.6, 15]}, "fermi_level_below_the_valence_band_top_eV": {"300 K": [-0.11, -0.05, 0.01, 0.12], "600 K": [-0.3, -0.18, -0.06, 0.09], "900 K": [-0.51, -0.33, -0.15, 0.05]}, "conductivity_mass_in_electron_masses": {"300 K": [1.3, 1.3, 1.4, 1.5], "600 K": [1.5, 1.5, 1.5, 1.7], "900 K": [1.7, 1.7, 1.8, 1.9]}, "seebeck_mass_in_electron_masses": {"300 K": [2.5, 2.6, 2.8, 3.7], "600 K": [3.3, 3.3, 3.3, 3.6], "900 K": [3.3, 3.3, 3.3, 3.3]}, "highest_power_factor_over_relaxation_time_1e10_W_per_m_K2_s": {"300 K": 20, "600 K": 47, "900 K": 63}, "doping_at_that_power_factor_per_cm3": {"300 K": 9e+20, "600 K": 1e+21, "900 K": 1e+21}, "seebeck_coefficient_at_that_power_factor_microvolt_per_K": {"300 K": 107, "600 K": 167, "900 K": 205}, "gap_of_these_bands_eV": 2.51}, "structure": {"cell": {"a": 10.394}, "sites": [["Rb", "8c", 0.25, 0.25, 0.25], ["Ti", "4a", 0, 0, 0], ["Br", "24e", 0.2416, 0, 0]], "relaxed_in": "r²SCAN+rVV10", "starting_structure": "a calculated one from the Materials Cloud three-dimensional crystals database, as copied in the data set Massive Atomic Diversity"}, "ground_state": {"method": "r²SCAN+rVV10", "program": "dft", "energy_above_hull_meV_per_atom": 0, "magnetic_order": "none"}, "notes_on_the_results": {"notes": ["The bands are r²SCAN's, corrected by a fit to HSE06's own levels at 38 k-points. Near the edges the fit misses a point that is left out of it by about 5 meV, on average.", "The bands have a gap of 2.51 eV, against a gap of 1.62 eV in r²SCAN with spin–orbit coupling.", "Within 0.3 eV of their top, the valence bands have maxima at Γ (one valley, shared by 2 bands), at Γ (one valley, shared by 2 bands, 0.16 eV lower) and at Γ (one valley, 0.30 eV lower).", "The highest power factor is sought among the dopings of 10¹⁷ to 10²¹ per cm³ that give the coefficient the carriers' own sign, and leave the Fermi level within 0.5 eV of the gap. At 600 and 900 K it is still rising at one of those limits."]}, "run_times": {"this_property": ["r²SCAN single point, 2 runs (9 atoms): 5 s (3×3×3 k-mesh) and 6 s (5×5×5 k-mesh) on 4 vCPUs (AMD EPYC).", "r²SCAN single point with band energies, 2 runs (9 atoms, 3×3×3 k-mesh): 6 s (bands at 6 k-points) and 7 s (bands at 21 k-points) on 4 vCPUs (AMD EPYC).", "r²SCAN+SOC single point with band energies, 5 runs (9 atoms, 3×3×3 k-mesh): from 8 s (bands at 2 k-points) to 14 s (bands at 10 k-points) on 4 vCPUs (AMD EPYC), summing to 51 s.", "r²SCAN+SOC single point with band energies (9 atoms, 3×3×3 k-mesh, bands at 49 k-points): 17 s on 16 vCPUs (AMD EPYC).", "Gaussian-process model of a hybrid's correction to the bands, 3 runs: 1 to 2 s each on 4 vCPUs, summing to 4 s.", "HSE06+SOC single point with band energies, 2 runs (9 atoms, 16 k-points, light settings): 41 s (bands at 7 k-points) and 83 s (bands at 28 k-points) on 16 vCPUs (AMD EPYC).", "BoltzTraP2, band interpolation and Boltzmann transport (9 atoms, 12 bands, 47 irreducible k-points): 4 s on 4 vCPUs (Intel Xeon).", "BoltzTraP2, band interpolation and search for valleys (9 atoms, 12 bands, 47 irreducible k-points): 2 s on 4 vCPUs (Intel Xeon).", "Together these used 43 vCPU-minutes."]}}